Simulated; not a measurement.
{"formula": "TaNbCrMn", "space_group": "P4mm", "property": "electric field gradients and quadrupole couplings", "method": {"name": "r²SCAN", "program": "dft", "known_error": "In our tests on 74 crystals, none a known magnet or with a U, 83 quadrupole couplings lay typically 10% from the measured ones, but small ones can be far off, and in four salts with nearly degenerate d orbitals Fe's Mössbauer splittings were mostly 1.6 to 3 times too large."}, "notes": ["The gradients are for atoms at rest. Vzz is the tensor's principal value of largest size. A coupling is the size of eQVzz/h, for the isotope's tabulated quadrupole moment Q (Stone, IAEA, INDC(NDS)-0833, 2021).", "Spin–orbit coupling is left out, which can move the gradients at and beside Ta. In our tests it moved some heavy elements' by next to nothing, and Bi's in Bi₂Se₃ by over half.", "The gradients are those of the magnetic state, whose order, uneven filling of the orbitals or slight distortion can give a site a gradient or an asymmetry that the structure's symmetry forbids. Where it makes a site's atoms differ, the largest is given. An NQR line leaves out the hyperfine field of that order, which would split it.", "The remaining notes are on the crystal's structure and ground state.", "r²SCAN puts the magnetic metals Cr, Fe and Co too low in energy beside many of their compounds, so one that has been made can seem unstable, most of all where that element is among its competing phases.", "r²SCAN can give a metal moments that are too large, or that the real one lacks, and can choose the wrong order."], "caution": "Some of these results are doubtful; see the notes after them.", "structure": {"cell": {"a": 3.068, "c": 6.164}, "sites": [["Ta", "1a", 0, 0, 0], ["Nb", "1a", 0, 0, 0.4944], ["Cr", "1b", 0.5, 0.5, 0.747], ["Mn", "1b", 0.5, 0.5, 0.2466]], "relaxed_in": "r²SCAN", "starting_structure": "a calculated one from the Alexandria database"}, "values": {"sites": {"Ta": {"Vzz_1e21_V_per_m2": 0.86, "asymmetry": 0.0, "isotope": "181Ta", "quadrupole_coupling_size_MHz": 65.9, "highest_NQR_line_MHz": 14.1}, "Nb": {"Vzz_1e21_V_per_m2": -0.32, "asymmetry": 0.0, "Vzz_axis": "along c", "isotope": "93Nb", "quadrupole_coupling_size_MHz": 2.47, "highest_NQR_line_MHz": 0.411}, "Cr": {"Vzz_1e21_V_per_m2": 1.17, "asymmetry": 0.0, "isotope": "53Cr", "quadrupole_coupling_size_MHz": 4.24, "highest_NQR_line_MHz": 2.12}, "Mn": {"Vzz_1e21_V_per_m2": -1.09, "asymmetry": 0.0, "isotope": "55Mn", "quadrupole_coupling_size_MHz": 8.68, "highest_NQR_line_MHz": 2.6}}}, "ground_state": {"method": "r²SCAN", "program": "dft", "energy_above_hull_meV_per_atom": 96, "magnetic_order": "ferromagnetic"}, "notes_on_the_results": {"notes": ["By Löwdin's projections, Nb's d orbitals hold 4.35 electrons, and dxy + dx²−y² − (dxz + dyz)/2 − dz² is +0.01, with z along the axis of Vzz. These counts move charge from anions to cations, so they compare only between sites with like neighbours, and to about 0.03 electron. A positive imbalance makes Vzz more positive, but uneven p orbitals, which aren't counted, often outweigh it.", "At Ta, Cr and Mn, a coarser mesh of k-points may change the gradient by up to a quarter, or by 0.04 × 10²¹ V/m² where it is small."]}, "run_times": {"this_property": ["r²SCAN single point with electric field gradients, 2 runs (4 atoms, spin-polarised): 69 s (6,498 k-points) and 2.8 min (16,848 k-points) on 16 vCPUs (AMD EPYC).", "r²SCAN single point (4 atoms, 3,600 k-points, spin-polarised): 2.6 min on 4 vCPUs (AMD EPYC).", "Together these used 74 vCPU-minutes."]}}